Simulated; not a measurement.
{"material": "Cu on 4H-SiC(0001)", "family": "contacts to silicon carbide", "design": {"semiconductor": "4H-SiC", "face": "(0001)", "contact": "Cu"}, "name": "Cu on 4H-SiC(0001)", "semiconductor": "4H-SiC", "semiconductor_face": "(0001)", "contact": "Cu", "contact_structure": "fcc", "contact_space_group": "Fm-3m", "spin": "none, so any magnetic order is left out", "terminating_element": null, "segregated_element": null, "method": "Periodic cells of alternating semiconductor and contact, each with two interfaces and its own orientation of the contact, which takes the strain. The learned potential PET-MAD chose each cell's endings and arrangement. Our DFT code then relaxed all but the semiconductor's middle in r²SCAN (PAW, 480 eV). A barrier joins r²SCAN's Fermi level to the bulk's HSE06 band edges through the electrostatic potential in that middle, with spin–orbit coupling in the valence edge. It is the named face's, and the interface energy is the mean of that face's and the opposite one's. The interface energy is against the bulk semiconductor and the strained contact, whose strain energy is the learned potential's, at the chemical potentials given, and against the pure element for any added atoms. A relaxation has settled once its forces are under 0.12 eV/Å and the next step promises under 0.03 eV, or once they are under 0.35 eV/Å and two steps have gained under 0.03 eV.", "check_against_measurements": {"summary": "This method failed its comparison with measurements on such contacts. Against 8 published barriers of cleanly laid or reacted contacts on bare 6H-SiC, it was 0.39 eV off (root mean square), and 0.18 eV too high on average. Seven more, on oxygen-covered 3C-SiC, were 0.71 eV too low. Over all 15, the difference between two contacts was 0.51 eV off, which is worse than the 0.41 eV of predicting none, and had the right sign in only 12 of 23 pairs that differ by 0.2 eV or more. Most compounds, and interface energies, are unchecked. The calculated gaps are 0.11 to 0.14 eV under the measured ones in Hara's thesis (Kyoto University). So these values are this method's, and aren't known to be a real contact's.", "properties": {}}, "notes": ["on this polar face the barrier is rough, as the potential's slope in the semiconductor's middle is followed in a straight line to the face", "every interface is clean and at 0 K; the search lets the outer 3 to 4 Å of each crystal mix, which for a reactive metal can take up most or all of the contact, as that may be only 11 Å thick", "the search is short and can miss the lowest arrangement, and the barriers have no image lowering or band bending", "the k-mesh is shifted to leave out the zone's centre, so states at a band's very edge aren't sampled; a negative barrier means that the Fermi level lies in the band, and its size is rough", "VASP supplied the band edges' small steps from the k-mesh to the true extrema, and the spin–orbit shift", "the search could add or remove outer atoms, so the element that meets the contact needn't be the one that usually ends this face"], "electron_barrier_eV": 1.69, "hole_barrier_eV": 1.44, "hse06_band_gap_eV": 3.14, "interface_energy_J_per_m2": 1.86, "values_are": "means over the cells", "cells_without_a_result": 0, "barrier_standard_error_eV": 0.16, "barrier_standard_error_is": "from the 0.27 eV by which such a contact's cells usually scatter", "chemical_potentials_against_the_elements_eV": {"Si": -0.36, "C": -0.36, "Cu": 0.0}, "cells": [{"contact_face": "(111)", "contact_strains_percent": [1.2, 1.2], "area_angstrom2": 73.7, "formula": "C81Cu87Si91", "electron_barrier_eV": 1.75, "hole_barrier_eV": 1.38, "interface_energy_J_per_m2": 1.79, "rough_electron_barrier_at_the_opposite_face_eV": 1.22, "k_mesh": [4, 4, 1], "largest_force_eV_per_angstrom": 0.108, "relaxation_settled": true, "thickest_mixed_layer_angstrom": 0.2, "contact_atoms": 87, "contact_atoms_over_3.6_angstrom_from_the_semiconductors": 56, "structure_from_the_learned_potential": {"lattice_angstrom": [[9.227, 0.0, 0.0], [-4.614, 7.991, 0.0], [-4.011, 2.035, 38.728]], "species": ["Cu", "Cu", "Cu", "Cu", "Cu", "Cu", "Cu", "Cu", "Cu", "Cu", "Cu", "Cu", "Cu", "Cu", "Cu", "Cu", "Cu", "Cu", "Cu", "Cu", "Cu", "Cu", "Cu", "Si", "Si", "Si", "Si", "Si", "Si", "Si", "Si", "Si", "C", "C", "C", "C", "C", "C", "C", "C", "C", "Si", "Si", "Si", "Si", "Si", "Si", "Si", "Si", "Si", "C", "C", "C", "C", "C", "C", "C", "C", "C", "Si", "Si", "Si", "Si", "Si", "Si", "Si", "Si", "Si", "C", "C", "C", "C", "C", "C", "C", "C", "C", "Si", "Si", "Si", "Si", "Si", "Si", "Si", "Si", "Si", "C", "C", "C", "C", "C", "C", "C", "C", "C", "Si", "Si", "Si", "Si", "Si", "Si", "Si", "Si", "Si", "C", "C", "C", "C", "C", "C", "C", "C", "C", "Si", "Si", "Si", "Si", "Si", "Si", "Si", "Si", "Si", "C", "C", "C", "C", "C", "C", "C", "C", "C", "Si", "Si", "Si", "Si", "Si", "Si", "Si", "Si", "Si", "C", "C", "C", "C", "C", "C", "C", "C", "C", "Si", "Si", "Si", "Si", "Si", "Si", "Si", "Si", "Si", "C", "C", "C", "C", "C", "C", "C", "C", "C", "Si", "Si", "Si", "Si", "Si", "Si", "Si", "Si", "Si", "C", "C", "C", "C", "C", "C", "C", "C", "C", "Si", "Si", "Si", "Si", "Si", "Si", "Si", "Si", "Si", "Cu", "Cu", "Cu", "Cu", "Cu", "Cu", "Cu", "Cu", "Cu", "Cu", "Cu", "Cu", "Si", "Cu", "Cu", "Cu", "Cu", "Cu", "Cu", "Cu", "Cu", "Cu", "Cu", "Cu", "Cu", "Cu", "Cu", "Cu", "Cu", "Cu", "Cu", "Cu", "Cu", "Cu", "Cu", "Cu", "Cu", "Cu", "Cu", "Cu", "Cu", "Cu", "Cu", "Cu", "Cu", "Cu", "Cu", "Cu", "Cu", "Cu", "Cu", "Cu", "Cu", "Cu", "Cu", "Cu", "Cu", "Cu", "Cu", "Cu", "Cu", "Cu", "Cu", "Cu", "Cu"], "cartesian_positions_angstrom": [[-2.842, 7.871, -15.896], [6.68, 1.186, -15.889], [0.746, 4.278, -15.893], [-0.996, 6.033, -15.836], [-0.009, 1.779, -15.803], [4.162, 0.507, -15.829], [5.763, 5.385, -15.801], [1.416, 6.792, -15.827], [3.212, 4.968, -15.796], [4.846, 2.968, -15.797], [-1.729, 3.569, -15.665], [2.4, 2.379, -15.664], [3.918, 7.383, -15.658], [-2.278, 6.686, -13.832], [1.495, 5.351, -13.827], [5.374, 1.279, -13.826], [0.238, 3.227, -13.725], [1.135, 0.846, -13.724], [7.844, 1.25, -13.721], [4.718, 5.899, -13.707], [3.282, 3.797, -13.702], [5.829, 3.601, -13.703], [-0.009, 7.096, -13.684], [1.831, 7.764, -12.317], [-0.339, 5.177, -12.313], [3.117, 0.364, -12.314], [-1.59, 3.043, -12.272], [4.309, 7.748, -12.272], [1.894, 2.516, -12.27], [-2.796, 5.185, -12.188], [4.351, 2.489, -12.183], [3.056, 5.635, -12.183], [1.546, 7.984, -10.419], [3.072, 0.008, -10.417], [-0.01, 5.318, -10.416], [-1.544, 2.682, -10.405], [4.595, 7.975, -10.405], [1.555, 2.654, -10.404], [6.152, 5.324, -10.345], [4.61, 2.661, -10.342], [3.074, 5.326, -10.342], [-0.002, 1.773, -9.814], [-0.001, 7.101, -9.811], [6.159, 1.766, -9.786], [-3.077, 7.112, -9.786], [1.526, 4.432, -9.784], [4.612, 4.438, -9.745], [-1.531, 4.44, -9.72], [3.066, 7.107, -9.72], [3.072, 1.764, -9.72], [-0.001, 1.773, -7.907], [-0.001, 7.101, -7.905], [-3.078, 7.107, -7.891], [1.532, 4.433, -7.89], [6.156, 1.771, -7.891], [4.612, 4.437, -7.867], [-1.536, 4.436, -7.853], [3.073, 1.771, -7.853], [3.073, 7.103, -7.853], [-1.537, 6.22, -7.246], [4.618, 0.881, -7.246], [1.53, 6.21, -7.245], [1.531, 0.885, -7.241], [7.692, 0.891, -7.242], [0.002, 3.544, -7.242], [3.071, 3.551, -7.235], [4.617, 6.215, -7.235], [6.151, 3.545, -7.235], [1.534, 6.213, -5.354], [4.616, 0.885, -5.354], [3.074, 3.553, -5.347], [4.616, 6.215, -5.347], [7.691, 0.89, -5.351], [6.151, 3.548, -5.348], [-1.537, 6.218, -5.354], [1.534, 0.887, -5.351], [0.002, 3.547, -5.351], [3.074, 7.102, -4.725], [6.152, 1.774, -4.722], [4.614, 4.438, -4.722], [-3.075, 7.103, -4.722], [-0.0, 1.774, -4.72], [-1.537, 4.439, -4.725], [-0.0, 7.102, -4.722], [3.076, 1.774, -4.726], [1.536, 4.439, -4.722], [3.076, 7.103, -2.836], [6.152, 1.776, -2.836], [4.614, 4.44, -2.836], [-3.076, 7.103, -2.836], [0.0, 1.776, -2.836], [-1.538, 4.44, -2.836], [0.0, 7.103, -2.836], [3.076, 1.776, -2.836], [1.538, 4.44, -2.836], [0.0, 0.0, -2.205], [7.69, 2.664, -2.205], [6.152, 5.327, -2.205], [-1.538, 7.991, -2.205], [1.538, 2.664, -2.205], [0.0, 5.327, -2.205], [1.538, 7.991, -2.205], [4.614, 2.664, -2.205], [3.076, 5.327, -2.205], [0.0, 0.0, -0.312], [7.69, 2.664, -0.312], [6.152, 5.327, -0.312], [-1.538, 7.991, -0.312], [1.538, 2.664, -0.312], [0.0, 5.327, -0.312], [1.538, 7.991, -0.312], [4.614, 2.664, -0.312], [3.076, 5.327, -0.312], [3.076, 7.103, 0.312], [6.152, 1.776, 0.312], [4.614, 4.44, 0.312], [-3.076, 7.103, 0.312], [0.0, 1.776, 0.312], [-1.538, 4.44, 0.312], [0.0, 7.103, 0.312], [3.076, 1.776, 0.312], [1.538, 4.44, 0.312], [3.076, 7.103, 2.199], [6.152, 1.776, 2.199], [4.614, 4.44, 2.199], [-3.076, 7.103, 2.199], [0.0, 1.776, 2.199], [-1.538, 4.44, 2.199], [0.0, 7.103, 2.199], [3.076, 1.776, 2.199], [1.538, 4.44, 2.199], [1.538, 6.215, 2.83], [4.614, 0.888, 2.83], [3.076, 3.552, 2.83], [4.614, 6.215, 2.83], [7.69, 0.888, 2.83], [6.152, 3.552, 2.83], [-1.538, 6.215, 2.83], [1.538, 0.888, 2.83], [0.0, 3.552, 2.83], [1.538, 6.218, 4.724], [4.615, 0.889, 4.727], [3.076, 3.553, 4.727], [4.614, 6.216, 4.724], [7.691, 0.89, 4.724], [6.153, 3.553, 4.726], [-1.538, 6.216, 4.726], [1.539, 0.889, 4.727], [0.001, 3.554, 4.726], [3.076, 7.105, 5.347], [6.154, 1.777, 5.35], [4.615, 4.44, 5.351], [-3.076, 7.103, 5.35], [0.001, 1.778, 5.351], [-1.537, 4.441, 5.351], [-0.0, 7.104, 5.351], [3.076, 1.777, 5.351], [1.538, 4.443, 5.35], [3.077, 7.105, 7.234], [-3.078, 7.102, 7.24], [1.538, 4.445, 7.241], [0.002, 1.779, 7.241], [6.157, 1.775, 7.24], [-0.002, 7.104, 7.241], [3.077, 1.777, 7.244], [4.616, 4.439, 7.241], [-1.537, 4.441, 7.244], [4.621, 2.663, 7.87], [-1.542, 7.988, 7.87], [1.538, 2.671, 7.87], [4.612, 7.993, 7.868], [3.079, 5.332, 7.868], [-0.0, 5.331, 7.873], [1.54, 7.989, 7.868], [-1.535, 2.665, 7.872], [6.151, 5.327, 7.872], [4.624, 2.657, 9.771], [4.608, 7.995, 9.765], [3.08, 5.334, 9.765], [1.539, 7.986, 9.764], [-1.55, 7.987, 9.771], [1.539, 2.678, 9.771], [-1.533, 2.664, 9.782], [-0.004, 5.334, 9.783], [6.147, 5.324, 9.781], [3.076, 1.777, 10.377], [-1.54, 4.44, 10.426], [-0.006, 7.112, 10.429], [4.61, 4.432, 10.431], [0.01, 1.779, 10.43], [1.548, 4.461, 10.43], [6.164, 1.758, 10.432], [-3.098, 7.103, 10.432], [3.077, 7.105, 10.447], [-0.478, 5.465, 12.532], [-1.152, 2.987, 12.53], [6.272, 4.809, 12.542], [2.049, 6.054, 12.617], [4.498, 6.702, 12.622], [7.324, 0.504, 12.62], [1.354, 3.657, 12.687], [-2.305, 7.303, 12.691], [5.592, 2.307, 12.695], [3.845, 4.196, 12.695], [0.202, 7.874, 12.692], [0.595, 1.196, 12.694], [3.087, 1.76, 12.769], [-0.126, 4.015, 14.691], [-1.878, 5.845, 14.696], [6.64, 3.408, 14.703], [3.084, 7.083, 14.7], [0.599, 6.436, 14.703], [-0.849, 1.573, 14.706], [4.891, 5.255, 14.716], [4.163, 2.773, 14.74], [1.671, 2.185, 14.734], [3.427, 0.321, 14.735], [2.398, 4.645, 14.752], [-3.685, 7.71, 14.752], [5.93, 0.909, 14.755], [6.975, 1.97, 16.78], [0.239, 2.587, 16.754], [-1.534, 4.426, 16.771], [-3.293, 6.273, 16.78], [8.741, 0.129, 16.768], [2.734, 3.198, 16.801], [0.952, 5.03, 16.77], [-0.819, 6.878, 16.759], [2.019, 0.74, 16.789], [5.214, 3.811, 16.779], [3.454, 5.658, 16.78], [1.659, 7.477, 16.773], [4.503, 1.347, 16.801], [-1.182, 2.993, 18.815], [1.299, 3.618, 18.824], [-0.464, 5.445, 18.818], [-2.223, 7.292, 18.825], [0.59, 1.152, 18.792], [3.795, 4.225, 18.845], [2.02, 6.064, 18.82], [0.236, 7.9, 18.826], [3.082, 1.765, 18.837], [6.278, 4.838, 18.836], [4.506, 6.683, 18.817], [7.323, 0.521, 18.817], [5.564, 2.378, 18.845], [-0.144, 4.009, 20.888], [2.359, 4.667, 20.88], [0.596, 6.473, 20.877], [3.442, 0.358, 20.896], [1.632, 2.191, 20.832], [4.853, 5.254, 20.89], [3.102, 7.071, 20.883], [5.892, 0.915, 20.879], [4.144, 2.784, 20.897], [-1.851, 5.854, 20.878], [-3.636, 7.721, 20.825], [-0.831, 1.53, 20.824], [6.634, 3.407, 20.888]]}, "structure_relaxed_in_r2scan": {"lattice_angstrom": [[9.227, 0.0, 0.0], [-4.614, 7.991, 0.0], [-3.961, 2.042, 38.692]], "species": ["Cu", "Cu", "Cu", "Cu", "Cu", "Cu", "Cu", "Cu", "Cu", "Cu", "Cu", "Cu", "Cu", "Cu", "Cu", "Cu", "Cu", "Cu", "Cu", "Cu", "Cu", "Cu", "Cu", "Si", "Si", "Si", "Si", "Si", "Si", "Si", "Si", "Si", "C", "C", "C", "C", "C", "C", "C", "C", "C", "Si", "Si", "Si", "Si", "Si", "Si", "Si", "Si", "Si", "C", "C", "C", "C", "C", "C", "C", "C", "C", "Si", "Si", "Si", "Si", "Si", "Si", "Si", "Si", "Si", "C", "C", "C", "C", "C", "C", "C", "C", "C", "Si", "Si", "Si", "Si", "Si", "Si", "Si", "Si", "Si", "C", "C", "C", "C", "C", "C", "C", "C", "C", "Si", "Si", "Si", "Si", "Si", "Si", "Si", "Si", "Si", "C", "C", "C", "C", "C", "C", "C", "C", "C", "Si", "Si", "Si", "Si", "Si", "Si", "Si", "Si", "Si", "C", "C", "C", "C", "C", "C", "C", "C", "C", "Si", "Si", "Si", "Si", "Si", "Si", "Si", "Si", "Si", "C", "C", "C", "C", "C", "C", "C", "C", "C", "Si", "Si", "Si", "Si", "Si", "Si", "Si", "Si", "Si", "C", "C", "C", "C", "C", "C", "C", "C", "C", "Si", "Si", "Si", "Si", "Si", "Si", "Si", "Si", "Si", "C", "C", "C", "C", "C", "C", "C", "C", "C", "Si", "Si", "Si", "Si", "Si", "Si", "Si", "Si", "Si", "Cu", "Cu", "Cu", "Cu", "Cu", "Cu", "Cu", "Cu", "Cu", "Cu", "Cu", "Cu", "Si", "Cu", "Cu", "Cu", "Cu", "Cu", "Cu", "Cu", "Cu", "Cu", "Cu", "Cu", "Cu", "Cu", "Cu", "Cu", "Cu", "Cu", "Cu", "Cu", "Cu", "Cu", "Cu", "Cu", "Cu", "Cu", "Cu", "Cu", "Cu", "Cu", "Cu", "Cu", "Cu", "Cu", "Cu", "Cu", "Cu", "Cu", "Cu", "Cu", "Cu", "Cu", "Cu", "Cu", "Cu", "Cu", "Cu", "Cu", "Cu", "Cu", "Cu", "Cu", "Cu"], "cartesian_positions_angstrom": [[-2.85, 7.865, -15.884], [6.665, 1.157, -15.87], [0.728, 4.265, -15.881], [-1.011, 6.014, -15.82], [-0.012, 1.767, -15.813], [4.146, 0.499, -15.808], [5.757, 5.376, -15.776], [1.397, 6.772, -15.818], [3.2, 4.964, -15.781], [4.844, 2.95, -15.774], [-1.738, 3.537, -15.657], [2.382, 2.386, -15.649], [3.919, 7.373, -15.655], [-2.287, 6.726, -13.809], [1.485, 5.327, -13.803], [5.39, 1.277, -13.795], [0.239, 3.209, -13.712], [1.129, 0.865, -13.714], [7.853, 1.257, -13.719], [4.74, 5.903, -13.686], [3.299, 3.818, -13.694], [5.825, 3.596, -13.691], [-0.009, 7.091, -13.677], [1.831, 7.761, -12.305], [-0.324, 5.164, -12.296], [3.129, 0.378, -12.304], [-1.595, 3.043, -12.278], [4.312, 7.749, -12.28], [1.908, 2.534, -12.273], [-2.771, 5.179, -12.192], [4.339, 2.497, -12.177], [3.062, 5.648, -12.184], [1.549, 7.986, -10.415], [3.076, 0.016, -10.414], [-0.008, 5.319, -10.408], [-1.548, 2.689, -10.409], [4.596, 7.975, -10.412], [1.564, 2.66, -10.406], [6.161, 5.324, -10.352], [4.604, 2.666, -10.34], [3.079, 5.338, -10.344], [0.0, 1.777, -9.828], [-0.0, 7.104, -9.811], [6.156, 1.771, -9.79], [-3.073, 7.113, -9.794], [1.533, 4.438, -9.786], [4.616, 4.443, -9.752], [-1.53, 4.443, -9.714], [3.069, 7.11, -9.715], [3.075, 1.77, -9.712], [-0.0, 1.777, -7.912], [0.0, 7.104, -7.902], [-3.076, 7.109, -7.892], [1.536, 4.437, -7.887], [6.156, 1.774, -7.89], [4.615, 4.442, -7.867], [-1.535, 4.439, -7.848], [3.074, 1.774, -7.847], [3.076, 7.108, -7.849], [-1.536, 6.224, -7.248], [4.62, 0.883, -7.247], [1.531, 6.214, -7.248], [1.53, 0.888, -7.246], [7.693, 0.896, -7.246], [0.006, 3.546, -7.246], [3.075, 3.556, -7.238], [4.62, 6.218, -7.239], [6.15, 3.547, -7.239], [1.536, 6.213, -5.352], [4.618, 0.886, -5.352], [3.076, 3.554, -5.347], [4.618, 6.216, -5.348], [7.692, 0.892, -5.351], [6.151, 3.549, -5.347], [-1.537, 6.219, -5.352], [1.534, 0.887, -5.351], [0.004, 3.548, -5.351], [3.076, 7.104, -4.727], [6.153, 1.775, -4.722], [4.615, 4.44, -4.722], [-3.075, 7.104, -4.722], [0.0, 1.776, -4.721], [-1.536, 4.439, -4.727], [0.001, 7.103, -4.723], [3.076, 1.775, -4.727], [1.538, 4.439, -4.722], [3.076, 7.103, -2.836], [6.152, 1.776, -2.836], [4.614, 4.44, -2.836], [-3.076, 7.103, -2.836], [0.0, 1.776, -2.836], [-1.538, 4.44, -2.836], [0.0, 7.103, -2.836], [3.076, 1.776, -2.836], [1.538, 4.44, -2.836], [0.0, 0.0, -2.205], [7.69, 2.664, -2.205], [6.152, 5.327, -2.205], [-1.538, 7.991, -2.205], [1.538, 2.664, -2.205], [0.0, 5.327, -2.205], [1.538, 7.991, -2.205], [4.614, 2.664, -2.205], [3.076, 5.327, -2.205], [0.0, 0.0, -0.312], [7.69, 2.664, -0.312], [6.152, 5.327, -0.312], [-1.538, 7.991, -0.312], [1.538, 2.664, -0.312], [0.0, 5.327, -0.312], [1.538, 7.991, -0.312], [4.614, 2.664, -0.312], [3.076, 5.327, -0.312], [3.076, 7.103, 0.312], [6.152, 1.776, 0.312], [4.614, 4.44, 0.312], [-3.076, 7.103, 0.312], [0.0, 1.776, 0.312], [-1.538, 4.44, 0.312], [0.0, 7.103, 0.312], [3.076, 1.776, 0.312], [1.538, 4.44, 0.312], [3.076, 7.103, 2.199], [6.152, 1.776, 2.199], [4.614, 4.44, 2.199], [-3.076, 7.103, 2.199], [0.0, 1.776, 2.199], [-1.538, 4.44, 2.199], [0.0, 7.103, 2.199], [3.076, 1.776, 2.199], [1.538, 4.44, 2.199], [1.538, 6.215, 2.83], [4.614, 0.888, 2.83], [3.076, 3.552, 2.83], [4.614, 6.215, 2.83], [7.69, 0.888, 2.83], [6.152, 3.552, 2.83], [-1.538, 6.215, 2.83], [1.538, 0.888, 2.83], [0.0, 3.552, 2.83], [1.537, 6.215, 4.722], [4.614, 0.887, 4.723], [3.075, 3.55, 4.723], [4.613, 6.214, 4.722], [7.69, 0.887, 4.722], [6.152, 3.55, 4.722], [-1.539, 6.214, 4.723], [1.538, 0.887, 4.723], [-0.0, 3.551, 4.722], [3.075, 7.102, 5.35], [6.153, 1.774, 5.353], [4.613, 4.438, 5.351], [-3.078, 7.101, 5.351], [-0.0, 1.775, 5.351], [-1.539, 4.438, 5.352], [-0.001, 7.103, 5.353], [3.075, 1.775, 5.353], [1.536, 4.44, 5.351], [3.073, 7.101, 7.234], [-3.08, 7.099, 7.237], [1.535, 4.441, 7.237], [-0.0, 1.776, 7.237], [6.153, 1.772, 7.24], [-0.004, 7.102, 7.241], [3.074, 1.773, 7.241], [4.612, 4.435, 7.237], [-1.54, 4.438, 7.238], [4.617, 2.66, 7.875], [-1.546, 7.985, 7.876], [1.535, 2.667, 7.875], [4.608, 7.989, 7.872], [3.074, 5.327, 7.873], [-0.005, 5.326, 7.876], [1.537, 7.987, 7.878], [-1.537, 2.663, 7.875], [6.147, 5.323, 7.873], [4.618, 2.655, 9.77], [4.601, 7.991, 9.764], [3.078, 5.326, 9.766], [1.534, 7.98, 9.775], [-1.553, 7.982, 9.772], [1.535, 2.67, 9.77], [-1.54, 2.66, 9.774], [-0.005, 5.324, 9.774], [6.144, 5.324, 9.769], [3.072, 1.772, 10.376], [-1.546, 4.437, 10.434], [-0.013, 7.1, 10.445], [4.614, 4.429, 10.442], [0.002, 1.775, 10.441], [1.542, 4.454, 10.443], [6.158, 1.76, 10.444], [-3.105, 7.095, 10.442], [3.074, 7.096, 10.455], [-0.487, 5.457, 12.547], [-1.163, 3.008, 12.564], [6.286, 4.804, 12.558], [2.031, 6.074, 12.606], [4.479, 6.692, 12.597], [7.338, 0.51, 12.61], [1.364, 3.69, 12.696], [-2.345, 7.305, 12.686], [5.608, 2.283, 12.701], [3.874, 4.198, 12.701], [0.171, 7.85, 12.699], [0.572, 1.232, 12.695], [3.076, 1.766, 12.767], [-0.131, 4.023, 14.703], [-1.886, 5.854, 14.705], [6.628, 3.415, 14.714], [3.078, 7.088, 14.684], [0.601, 6.434, 14.703], [-0.865, 1.578, 14.705], [4.883, 5.278, 14.716], [4.16, 2.779, 14.736], [1.656, 2.2, 14.721], [3.416, 0.319, 14.725], [2.402, 4.654, 14.746], [-3.702, 7.727, 14.736], [5.916, 0.904, 14.744], [6.967, 1.973, 16.768], [0.242, 2.59, 16.741], [-1.534, 4.432, 16.77], [-3.293, 6.282, 16.77], [8.741, 0.132, 16.749], [2.73, 3.203, 16.784], [0.953, 5.032, 16.765], [-0.814, 6.889, 16.756], [2.018, 0.751, 16.773], [5.209, 3.819, 16.765], [3.446, 5.664, 16.764], [1.658, 7.485, 16.762], [4.496, 1.353, 16.785], [-1.166, 2.994, 18.799], [1.308, 3.617, 18.815], [-0.455, 5.448, 18.811], [-2.219, 7.293, 18.807], [0.597, 1.152, 18.782], [3.8, 4.228, 18.828], [2.027, 6.065, 18.807], [0.242, 7.903, 18.812], [3.088, 1.764, 18.824], [6.287, 4.834, 18.824], [4.515, 6.686, 18.797], [7.328, 0.522, 18.806], [5.571, 2.375, 18.835], [-0.127, 4.011, 20.885], [2.377, 4.67, 20.873], [0.625, 6.474, 20.87], [3.472, 0.367, 20.881], [1.652, 2.197, 20.82], [4.882, 5.258, 20.865], [3.128, 7.066, 20.869], [5.918, 0.912, 20.867], [4.164, 2.791, 20.87], [-1.822, 5.865, 20.864], [-3.61, 7.724, 20.812], [-0.811, 1.529, 20.812], [6.666, 3.409, 20.863]]}}, {"contact_face": "(100)", "contact_strains_percent": [5.3, 1.4], "area_angstrom2": 41.0, "formula": "C40Cu47Si45", "electron_barrier_eV": 1.62, "hole_barrier_eV": 1.51, "interface_energy_J_per_m2": 1.88, "rough_electron_barrier_at_the_opposite_face_eV": 1.82, "k_mesh": [6, 4, 1], "largest_force_eV_per_angstrom": 0.044, "relaxation_settled": true, "thickest_mixed_layer_angstrom": 0.2, "contact_atoms": 47, "contact_atoms_over_3.6_angstrom_from_the_semiconductors": 26, "structure_from_the_learned_potential": {"lattice_angstrom": [[0.0, 5.327, 0.0], [-7.689, -2.664, 0.0], [-0.099, -0.193, 35.806]], "species": ["Cu", "Cu", "Cu", "Cu", "Cu", "Cu", "Cu", "Cu", "Cu", "Cu", "Cu", "Si", "Si", "Si", "Si", "Cu", "C", "C", "C", "C", "C", "Si", "Si", "Si", "Si", "Si", "C", "C", "C", "C", "C", "Si", "Si", "Si", "Si", "Si", "C", "C", "C", "C", "C", "Si", "Si", "Si", "Si", "Si", "C", "C", "C", "C", "C", "Si", "Si", "Si", "Si", "Si", "C", "C", "C", "C", "C", "Si", "Si", "Si", "Si", "Si", "C", "C", "C", "C", "C", "Si", "Si", "Si", "Si", "Si", "C", "C", "C", "C", "C", "Si", "Si", "Si", "Si", "Si", "C", "C", "C", "C", "C", "Si", "Si", "Si", "Si", "Si", "Cu", "Cu", "Cu", "Cu", "Cu", "Si", "Cu", "Cu", "Cu", "Cu", "Cu", "Cu", "Cu", "Cu", "Cu", "Cu", "Cu", "Cu", "Cu", "Cu", "Cu", "Cu", "Cu", "Cu", "Cu", "Cu", "Cu", "Cu", "Cu", "Cu", "Cu", "Cu", "Cu", "Cu", "Cu", "Cu"], "cartesian_positions_angstrom": [[-6.583, -0.697, -12.965], [-1.413, 1.976, -12.942], [-3.989, -0.66, -12.93], [-6.585, 1.976, -12.927], [-1.389, 4.647, -12.926], [-3.951, 2.004, -12.87], [-5.282, 0.65, -11.265], [-2.687, 3.376, -11.208], [-5.427, 3.366, -11.191], [-0.148, 3.171, -11.179], [-2.484, 0.704, -11.13], [-0.066, 1.354, -9.815], [-4.149, -0.693, -9.741], [-6.502, 1.896, -9.747], [-1.354, 4.569, -9.702], [-3.917, 1.952, -9.642], [-7.692, -0.914, -7.918], [-4.569, -0.869, -7.879], [-6.168, 1.768, -7.876], [-1.531, 4.428, -7.838], [-3.094, 1.783, -7.823], [-6.137, -1.769, -7.282], [-1.568, 0.898, -7.265], [-4.598, 0.9, -7.238], [-7.693, 0.859, -7.251], [-3.064, 3.523, -7.232], [-1.536, 0.889, -5.352], [-6.144, -1.775, -5.373], [-7.689, 0.875, -5.355], [-3.074, 3.56, -5.334], [-4.624, 0.886, -5.339], [-7.688, -0.896, -4.73], [-4.613, -0.886, -4.724], [-6.154, 1.774, -4.73], [-1.537, 4.441, -4.726], [-3.078, 1.777, -4.729], [-7.69, -0.888, -2.836], [-4.614, -0.888, -2.836], [-6.152, 1.776, -2.836], [-1.538, 4.44, -2.836], [-3.076, 1.776, -2.836], [-6.152, 0.0, -2.205], [-3.076, 0.0, -2.205], [-4.614, 2.664, -2.205], [0.0, 0.0, -2.205], [-1.538, 2.664, -2.205], [-6.152, 0.0, -0.312], [-3.076, 0.0, -0.312], [-4.614, 2.664, -0.312], [0.0, 0.0, -0.312], [-1.538, 2.664, -0.312], [-7.69, -0.888, 0.312], [-4.614, -0.888, 0.312], [-6.152, 1.776, 0.312], [-1.538, 4.44, 0.312], [-3.076, 1.776, 0.312], [-7.69, -0.888, 2.199], [-4.614, -0.888, 2.199], [-6.152, 1.776, 2.199], [-1.538, 4.44, 2.199], [-3.076, 1.776, 2.199], [-1.538, 0.888, 2.83], [-6.152, -1.776, 2.83], [-7.69, 0.888, 2.83], [-3.076, 3.552, 2.83], [-4.614, 0.888, 2.83], [-1.537, 0.89, 4.727], [-6.151, -1.774, 4.727], [-7.688, 0.89, 4.726], [-3.076, 3.553, 4.726], [-4.613, 0.89, 4.727], [-7.689, -0.886, 5.351], [-4.614, -0.887, 5.352], [-6.15, 1.777, 5.351], [-1.538, 4.44, 5.35], [-3.075, 1.778, 5.351], [-1.537, 4.441, 7.239], [-6.149, 1.778, 7.241], [-3.074, 1.78, 7.242], [-7.689, -0.884, 7.241], [-4.615, -0.886, 7.242], [-7.687, 2.667, 7.867], [-3.077, 0.003, 7.868], [-1.537, 2.665, 7.873], [-4.611, 2.666, 7.876], [-6.152, 0.002, 7.876], [-7.691, 2.665, 9.759], [-3.076, 0.001, 9.761], [-4.614, 2.662, 9.779], [-6.154, -0.002, 9.779], [-1.539, 2.667, 9.781], [-1.538, 4.45, 10.386], [-6.153, 1.775, 10.428], [-4.614, -0.889, 10.43], [-0.007, 1.762, 10.439], [-3.07, 1.763, 10.439], [-1.519, 1.756, 12.566], [-6.64, -0.875, 12.628], [-4.089, 1.79, 12.636], [-6.606, 1.796, 12.719], [-4.13, -0.868, 12.719], [-1.52, 4.476, 12.775], [-0.251, 3.114, 14.343], [-2.789, 3.116, 14.344], [-0.242, 0.469, 14.367], [-2.796, 0.467, 14.367], [-5.364, 3.124, 14.422], [-5.369, 0.46, 14.422], [-4.068, 1.795, 16.083], [-6.663, 1.79, 16.101], [-1.518, 4.451, 16.12], [-4.067, -0.874, 16.096], [-6.663, -0.869, 16.088], [-1.52, 1.794, 16.099], [-5.364, 3.125, 17.782], [-0.237, 0.463, 17.801], [-2.806, 0.461, 17.794], [-5.361, 0.459, 17.781], [-0.236, 3.12, 17.802], [-2.807, 3.122, 17.795], [-6.634, -0.872, 19.494], [-1.527, 1.792, 19.487], [-4.084, 1.793, 19.493], [-6.636, 1.79, 19.483], [-1.528, 4.455, 19.481], [-4.091, -0.871, 19.497], [-0.244, 3.125, 21.167], [-2.807, 3.131, 21.186], [-5.362, 3.107, 21.21], [-0.244, 0.45, 21.163], [-2.8, 0.459, 21.197], [-5.356, 0.477, 21.199]]}, "structure_relaxed_in_r2scan": {"lattice_angstrom": [[0.0, 5.327, 0.0], [-7.689, -2.664, 0.0], [-0.106, -0.186, 35.821]], "species": ["Cu", "Cu", "Cu", "Cu", "Cu", "Cu", "Cu", "Cu", "Cu", "Cu", "Cu", "Si", "Si", "Si", "Si", "Cu", "C", "C", "C", "C", "C", "Si", "Si", "Si", "Si", "Si", "C", "C", "C", "C", "C", "Si", "Si", "Si", "Si", "Si", "C", "C", "C", "C", "C", "Si", "Si", "Si", "Si", "Si", "C", "C", "C", "C", "C", "Si", "Si", "Si", "Si", "Si", "C", "C", "C", "C", "C", "Si", "Si", "Si", "Si", "Si", "C", "C", "C", "C", "C", "Si", "Si", "Si", "Si", "Si", "C", "C", "C", "C", "C", "Si", "Si", "Si", "Si", "Si", "C", "C", "C", "C", "C", "Si", "Si", "Si", "Si", "Si", "Cu", "Cu", "Cu", "Cu", "Cu", "Si", "Cu", "Cu", "Cu", "Cu", "Cu", "Cu", "Cu", "Cu", "Cu", "Cu", "Cu", "Cu", "Cu", "Cu", "Cu", "Cu", "Cu", "Cu", "Cu", "Cu", "Cu", "Cu", "Cu", "Cu", "Cu", "Cu", "Cu", "Cu", "Cu", "Cu"], "cartesian_positions_angstrom": [[-6.579, -0.708, -12.957], [-1.404, 1.972, -12.921], [-3.979, -0.658, -12.932], [-6.576, 1.959, -12.926], [-1.376, 4.63, -12.941], [-3.935, 1.998, -12.858], [-5.268, 0.642, -11.266], [-2.68, 3.392, -11.201], [-5.399, 3.352, -11.202], [-0.135, 3.177, -11.171], [-2.496, 0.663, -11.157], [-0.063, 1.352, -9.799], [-4.177, -0.715, -9.719], [-6.47, 1.908, -9.741], [-1.336, 4.593, -9.699], [-3.864, 1.928, -9.67], [-7.695, -0.906, -7.916], [-4.578, -0.865, -7.874], [-6.177, 1.77, -7.874], [-1.532, 4.434, -7.846], [-3.1, 1.788, -7.819], [-6.145, -1.768, -7.27], [-1.57, 0.902, -7.253], [-4.605, 0.904, -7.233], [-7.698, 0.865, -7.244], [-3.068, 3.531, -7.232], [-1.539, 0.89, -5.35], [-6.148, -1.773, -5.366], [-7.692, 0.878, -5.351], [-3.076, 3.562, -5.336], [-4.628, 0.89, -5.337], [-7.69, -0.893, -4.726], [-4.615, -0.883, -4.723], [-6.156, 1.776, -4.726], [-1.54, 4.442, -4.724], [-3.08, 1.78, -4.727], [-7.69, -0.888, -2.836], [-4.614, -0.888, -2.836], [-6.152, 1.776, -2.836], [-1.538, 4.44, -2.836], [-3.076, 1.776, -2.836], [-6.152, 0.0, -2.205], [-3.076, 0.0, -2.205], [-4.614, 2.664, -2.205], [0.0, 0.0, -2.205], [-1.538, 2.664, -2.205], [-6.152, 0.0, -0.312], [-3.076, 0.0, -0.312], [-4.614, 2.664, -0.312], [0.0, 0.0, -0.312], [-1.538, 2.664, -0.312], [-7.69, -0.888, 0.312], [-4.614, -0.888, 0.312], [-6.152, 1.776, 0.312], [-1.538, 4.44, 0.312], [-3.076, 1.776, 0.312], [-7.69, -0.888, 2.199], [-4.614, -0.888, 2.199], [-6.152, 1.776, 2.199], [-1.538, 4.44, 2.199], [-3.076, 1.776, 2.199], [-1.538, 0.888, 2.83], [-6.152, -1.776, 2.83], [-7.69, 0.888, 2.83], [-3.076, 3.552, 2.83], [-4.614, 0.888, 2.83], [-1.538, 0.89, 4.728], [-6.152, -1.775, 4.728], [-7.689, 0.89, 4.727], [-3.076, 3.553, 4.727], [-4.613, 0.889, 4.728], [-7.689, -0.886, 5.352], [-4.614, -0.886, 5.352], [-6.151, 1.777, 5.352], [-1.538, 4.441, 5.35], [-3.076, 1.778, 5.352], [-1.538, 4.442, 7.242], [-6.15, 1.778, 7.244], [-3.075, 1.779, 7.245], [-7.69, -0.885, 7.246], [-4.614, -0.885, 7.246], [-7.688, 2.666, 7.872], [-3.077, 0.002, 7.874], [-1.538, 2.667, 7.872], [-4.612, 2.666, 7.877], [-6.152, 0.003, 7.879], [-7.687, 2.664, 9.769], [-3.074, 0.002, 9.774], [-4.611, 2.667, 9.779], [-6.151, 0.004, 9.787], [-1.536, 2.675, 9.785], [-1.534, 4.453, 10.396], [-6.14, 1.778, 10.434], [-4.618, -0.89, 10.434], [-0.006, 1.764, 10.428], [-3.068, 1.768, 10.43], [-1.518, 1.749, 12.561], [-6.635, -0.891, 12.592], [-4.1, 1.782, 12.6], [-6.613, 1.789, 12.711], [-4.126, -0.874, 12.709], [-1.518, 4.463, 12.78], [-0.248, 3.101, 14.311], [-2.796, 3.105, 14.311], [-0.242, 0.466, 14.343], [-2.797, 0.467, 14.333], [-5.369, 3.121, 14.388], [-5.365, 0.458, 14.386], [-4.068, 1.793, 16.036], [-6.663, 1.785, 16.067], [-1.52, 4.444, 16.08], [-4.07, -0.881, 16.056], [-6.662, -0.867, 16.045], [-1.521, 1.797, 16.054], [-5.361, 3.123, 17.761], [-0.239, 0.469, 17.769], [-2.806, 0.458, 17.764], [-5.36, 0.459, 17.755], [-0.239, 3.115, 17.782], [-2.807, 3.114, 17.77], [-6.628, -0.875, 19.494], [-1.525, 1.784, 19.485], [-4.087, 1.787, 19.489], [-6.64, 1.792, 19.477], [-1.528, 4.456, 19.478], [-4.09, -0.869, 19.496], [-0.243, 3.113, 21.179], [-2.811, 3.128, 21.195], [-5.358, 3.104, 21.23], [-0.239, 0.449, 21.174], [-2.798, 0.467, 21.214], [-5.356, 0.479, 21.21]]}}, {"contact_face": "(100)", "contact_strains_percent": [6.4, 5.3], "area_angstrom2": 57.4, "formula": "C63Cu61Si71", "electron_barrier_eV": 1.71, "hole_barrier_eV": 1.43, "interface_energy_J_per_m2": 1.9, "rough_electron_barrier_at_the_opposite_face_eV": 1.35, "k_mesh": [6, 4, 1], "largest_force_eV_per_angstrom": 0.044, "relaxation_settled": true, "thickest_mixed_layer_angstrom": 0.3, "contact_atoms": 61, "contact_atoms_over_3.6_angstrom_from_the_semiconductors": 35, "structure_from_the_learned_potential": {"lattice_angstrom": [[0.0, 5.327, 0.0], [-10.765, -2.664, 0.0], [4.842, -0.642, 37.694]], "species": ["Cu", "Cu", "Cu", "Cu", "Cu", "Cu", "Cu", "Cu", "Cu", "Cu", "Cu", "Cu", "Cu", "Cu", "Cu", "Cu", "Cu", "Cu", "Cu", "Cu", "Cu", "Cu", "Si", "Si", "Si", "Si", "Si", "Si", "Si", "C", "C", "C", "C", "C", "C", "C", "Si", "Si", "Si", "Si", "Si", "Si", "Si", "C", "C", "C", "C", "C", "C", "C", "Si", "Si", "Si", "Si", "Si", "Si", "Si", "C", "C", "C", "C", "C", "C", "C", "Si", "Si", "Si", "Si", "Si", "Si", "Si", "C", "C", "C", "C", "C", "C", "C", "Si", "Si", "Si", "Si", "Si", "Si", "Si", "C", "C", "C", "C", "C", "C", "C", "Si", "Si", "Si", "Si", "Si", "Si", "Si", "C", "C", "C", "C", "C", "C", "C", "Si", "Si", "Si", "Si", "Si", "Si", "Si", "C", "C", "C", "C", "C", "C", "C", "Si", "Si", "Si", "Si", "Si", "Si", "Si", "C", "C", "C", "C", "C", "C", "C", "Si", "Si", "Si", "Si", "Si", "Si", "Si", "C", "C", "C", "C", "C", "C", "C", "Si", "Si", "Si", "Si", "Si", "Si", "Si", "Cu", "Cu", "Cu", "Cu", "Cu", "Cu", "Cu", "Si", "Cu", "Cu", "Cu", "Cu", "Cu", "Cu", "Cu", "Cu", "Cu", "Cu", "Cu", "Cu", "Cu", "Cu", "Cu", "Cu", "Cu", "Cu", "Cu", "Cu", "Cu", "Cu", "Cu", "Cu", "Cu", "Cu", "Cu", "Cu", "Cu", "Cu", "Cu", "Cu"], "cartesian_positions_angstrom": [[-6.162, 1.204, -16.966], [-0.755, 3.862, -16.938], [-6.154, -1.469, -16.962], [-0.748, 1.189, -16.892], [-8.9, -1.477, -16.91], [-3.439, 3.857, -16.855], [-3.451, 1.208, -16.841], [-8.886, 1.21, -16.889], [-7.475, 2.555, -15.345], [-7.477, -0.145, -15.363], [-4.889, 2.523, -15.313], [-4.874, -0.124, -15.319], [-2.014, 2.561, -15.284], [-2.088, -0.162, -15.256], [-10.272, 2.48, -15.234], [-10.181, -0.116, -15.241], [-3.507, 1.217, -13.747], [-8.622, 1.205, -13.701], [-3.514, 3.755, -13.678], [-6.183, -1.385, -13.672], [-8.906, -1.564, -13.62], [-0.806, 1.255, -13.558], [-6.21, 0.417, -12.336], [-4.917, 2.462, -12.3], [-7.406, 2.547, -12.253], [-2.446, -0.11, -12.26], [-9.848, 0.029, -12.236], [-1.57, 2.954, -12.233], [-10.674, 2.33, -12.219], [-6.165, 0.032, -10.44], [-3.001, 0.003, -10.419], [-4.63, 2.659, -10.416], [-9.296, -0.013, -10.398], [-7.681, 2.661, -10.379], [-1.568, 2.669, -10.347], [-10.731, 2.64, -10.337], [-4.6, -0.875, -9.854], [-7.709, -0.877, -9.824], [-3.09, 1.773, -9.781], [-9.212, 1.759, -9.742], [-0.03, 1.755, -9.734], [-6.151, 1.779, -9.733], [-1.515, 4.431, -9.699], [-4.61, -0.882, -7.932], [-7.695, -0.882, -7.912], [-3.084, 1.77, -7.887], [-9.218, 1.767, -7.863], [-6.151, 1.775, -7.863], [-0.01, 1.768, -7.857], [-1.533, 4.437, -7.837], [-6.15, 3.561, -7.266], [-3.086, 3.548, -7.25], [-9.223, -1.778, -7.244], [-4.614, 0.881, -7.25], [-7.685, 0.881, -7.236], [-1.547, 0.888, -7.224], [-10.759, 0.882, -7.221], [-1.541, 0.889, -5.34], [-9.224, -1.775, -5.351], [-10.764, 0.887, -5.338], [-6.15, 3.556, -5.365], [-7.687, 0.885, -5.347], [-3.082, 3.55, -5.356], [-4.612, 0.883, -5.356], [-10.764, -0.89, -4.719], [-7.687, -0.889, -4.724], [-9.225, 1.776, -4.721], [-4.615, -0.888, -4.725], [-6.149, 1.777, -4.73], [-1.542, 4.437, -4.722], [-3.079, 1.776, -4.722], [-10.765, -0.888, -2.836], [-7.69, -0.888, -2.836], [-9.227, 1.776, -2.836], [-4.614, -0.888, -2.836], [-6.152, 1.776, -2.836], [-1.538, 4.44, -2.836], [-3.076, 1.776, -2.836], [-9.227, 0.0, -2.205], [-6.152, 0.0, -2.205], [-7.69, 2.664, -2.205], [-3.076, 0.0, -2.205], [-4.614, 2.664, -2.205], [0.0, 0.0, -2.205], [-1.538, 2.664, -2.205], [-9.227, 0.0, -0.312], [-6.152, 0.0, -0.312], [-7.69, 2.664, -0.312], [-3.076, 0.0, -0.312], [-4.614, 2.664, -0.312], [0.0, 0.0, -0.312], [-1.538, 2.664, -0.312], [-10.765, -0.888, 0.312], [-7.69, -0.888, 0.312], [-9.227, 1.776, 0.312], [-4.614, -0.888, 0.312], [-6.152, 1.776, 0.312], [-1.538, 4.44, 0.312], [-3.076, 1.776, 0.312], [-10.765, -0.888, 2.199], [-7.69, -0.888, 2.199], [-9.227, 1.776, 2.199], [-4.614, -0.888, 2.199], [-6.152, 1.776, 2.199], [-1.538, 4.44, 2.199], [-3.076, 1.776, 2.199], [-1.538, 0.888, 2.83], [-9.227, -1.776, 2.83], [-10.765, 0.888, 2.83], [-6.152, 3.552, 2.83], [-7.69, 0.888, 2.83], [-3.076, 3.552, 2.83], [-4.614, 0.888, 2.83], [-1.538, 0.891, 4.726], [-9.227, -1.773, 4.725], [-10.765, 0.89, 4.727], [-6.15, 3.554, 4.726], [-7.69, 0.89, 4.727], [-3.074, 3.554, 4.727], [-4.614, 0.89, 4.726], [-10.765, -0.887, 5.349], [-7.688, -0.887, 5.35], [-9.227, 1.779, 5.35], [-4.612, -0.886, 5.351], [-6.152, 1.778, 5.351], [-1.537, 4.443, 5.35], [-3.077, 1.777, 5.351], [-3.077, 1.778, 7.242], [-7.687, -0.887, 7.241], [-10.765, -0.887, 7.238], [-6.153, 1.778, 7.242], [-4.611, -0.886, 7.242], [-1.537, 4.445, 7.242], [-9.227, 1.781, 7.241], [-9.225, 0.004, 7.863], [-1.539, 2.668, 7.865], [-3.075, 0.002, 7.875], [-4.616, 2.666, 7.873], [-6.148, 0.002, 7.872], [-7.689, 2.665, 7.874], [-10.765, 2.665, 7.872], [-1.537, 2.669, 9.757], [-9.23, 0.006, 9.754], [-4.617, 2.664, 9.775], [-6.153, 0.001, 9.772], [-3.077, 0.001, 9.784], [-7.693, 2.664, 9.783], [-10.767, -2.656, 9.786], [-10.765, -0.87, 10.386], [-1.534, 4.428, 10.439], [-9.232, 1.762, 10.437], [-3.075, 1.782, 10.422], [-7.692, -0.881, 10.417], [-4.611, -0.894, 10.435], [-6.158, 1.768, 10.437], [-10.745, 1.836, 12.514], [-2.75, -0.774, 12.568], [-7.955, 1.89, 12.547], [-5.347, -0.78, 12.682], [-5.332, 1.881, 12.669], [-7.991, -0.775, 12.706], [-2.731, 1.888, 12.71], [-10.744, -0.773, 12.754], [-1.322, 3.242, 14.23], [-9.394, 0.582, 14.221], [-1.307, 0.525, 14.215], [-9.408, -2.143, 14.205], [-4.013, 3.236, 14.347], [-6.686, 0.578, 14.315], [-4.012, 0.539, 14.345], [-6.685, -2.13, 14.314], [-2.613, 1.884, 15.911], [-8.076, -0.778, 15.873], [-10.74, -0.778, 15.909], [-5.386, -0.772, 15.951], [-5.352, 1.888, 15.956], [-2.609, -0.774, 15.924], [-8.079, 1.889, 15.896], [-10.74, 1.886, 15.921], [-6.743, 0.557, 17.541], [-9.384, 0.55, 17.534], [-1.295, 3.216, 17.573], [-3.988, 3.225, 17.517], [-6.74, -2.108, 17.533], [-9.388, -2.103, 17.528], [-1.297, 0.559, 17.574], [-3.99, 0.551, 17.522], [-8.06, 1.898, 19.183], [-10.688, 1.889, 19.179], [-2.691, -0.776, 19.166], [-5.357, -0.78, 19.129], [-8.052, -0.788, 19.182], [-10.688, -0.775, 19.177], [-2.693, 1.889, 19.156], [-5.358, 1.89, 19.12]]}, "structure_relaxed_in_r2scan": {"lattice_angstrom": [[0.0, 5.327, 0.0], [-10.765, -2.664, 0.0], [4.823, -0.655, 37.684]], "species": ["Cu", "Cu", "Cu", "Cu", "Cu", "Cu", "Cu", "Cu", "Cu", "Cu", "Cu", "Cu", "Cu", "Cu", "Cu", "Cu", "Cu", "Cu", "Cu", "Cu", "Cu", "Cu", "Si", "Si", "Si", "Si", "Si", "Si", "Si", "C", "C", "C", "C", "C", "C", "C", "Si", "Si", "Si", "Si", "Si", "Si", "Si", "C", "C", "C", "C", "C", "C", "C", "Si", "Si", "Si", "Si", "Si", "Si", "Si", "C", "C", "C", "C", "C", "C", "C", "Si", "Si", "Si", "Si", "Si", "Si", "Si", "C", "C", "C", "C", "C", "C", "C", "Si", "Si", "Si", "Si", "Si", "Si", "Si", "C", "C", "C", "C", "C", "C", "C", "Si", "Si", "Si", "Si", "Si", "Si", "Si", "C", "C", "C", "C", "C", "C", "C", "Si", "Si", "Si", "Si", "Si", "Si", "Si", "C", "C", "C", "C", "C", "C", "C", "Si", "Si", "Si", "Si", "Si", "Si", "Si", "C", "C", "C", "C", "C", "C", "C", "Si", "Si", "Si", "Si", "Si", "Si", "Si", "C", "C", "C", "C", "C", "C", "C", "Si", "Si", "Si", "Si", "Si", "Si", "Si", "Cu", "Cu", "Cu", "Cu", "Cu", "Cu", "Cu", "Si", "Cu", "Cu", "Cu", "Cu", "Cu", "Cu", "Cu", "Cu", "Cu", "Cu", "Cu", "Cu", "Cu", "Cu", "Cu", "Cu", "Cu", "Cu", "Cu", "Cu", "Cu", "Cu", "Cu", "Cu", "Cu", "Cu", "Cu", "Cu", "Cu", "Cu", "Cu", "Cu"], "cartesian_positions_angstrom": [[-6.137, 1.22, -16.97], [-0.743, 3.878, -16.944], [-6.135, -1.463, -16.952], [-0.73, 1.197, -16.879], [-8.878, -1.468, -16.9], [-3.424, 3.866, -16.841], [-3.441, 1.226, -16.819], [-8.862, 1.221, -16.89], [-7.454, 2.562, -15.337], [-7.452, -0.12, -15.359], [-4.885, 2.53, -15.289], [-4.856, -0.11, -15.302], [-1.983, 2.584, -15.271], [-2.074, -0.153, -15.247], [-10.254, 2.484, -15.222], [-10.156, -0.098, -15.248], [-3.452, 1.242, -13.73], [-8.606, 1.208, -13.677], [-3.516, 3.759, -13.673], [-6.174, -1.366, -13.653], [-8.874, -1.526, -13.636], [-0.769, 1.267, -13.552], [-6.248, 0.441, -12.323], [-4.91, 2.454, -12.305], [-7.412, 2.559, -12.249], [-2.47, -0.124, -12.242], [-9.849, 0.03, -12.233], [-1.571, 2.947, -12.236], [-10.717, 2.304, -12.22], [-6.177, 0.032, -10.436], [-3.011, -0.008, -10.411], [-4.637, 2.65, -10.417], [-9.304, -0.018, -10.399], [-7.683, 2.657, -10.377], [-1.575, 2.662, -10.349], [-10.741, 2.633, -10.34], [-4.613, -0.883, -9.858], [-7.716, -0.882, -9.824], [-3.097, 1.768, -9.784], [-9.218, 1.758, -9.746], [-0.036, 1.748, -9.736], [-6.156, 1.776, -9.728], [-1.524, 4.423, -9.696], [-4.617, -0.884, -7.929], [-7.7, -0.884, -7.908], [-3.088, 1.768, -7.885], [-9.22, 1.765, -7.863], [-6.154, 1.772, -7.858], [-0.016, 1.765, -7.856], [-1.536, 4.433, -7.834], [-6.155, 3.559, -7.268], [-3.092, 3.545, -7.253], [-9.227, -1.78, -7.247], [-4.616, 0.879, -7.251], [-7.69, 0.879, -7.238], [-1.552, 0.886, -7.227], [-10.762, 0.88, -7.226], [-1.544, 0.889, -5.34], [-9.227, -1.778, -5.351], [-10.765, 0.885, -5.34], [-6.153, 3.554, -5.363], [-7.69, 0.882, -5.346], [-3.085, 3.549, -5.355], [-4.615, 0.882, -5.354], [-10.766, -0.89, -4.721], [-7.689, -0.891, -4.724], [-9.226, 1.774, -4.722], [-4.618, -0.89, -4.725], [-6.152, 1.774, -4.73], [-1.543, 4.437, -4.724], [-3.082, 1.774, -4.723], [-10.765, -0.888, -2.836], [-7.69, -0.888, -2.836], [-9.227, 1.776, -2.836], [-4.614, -0.888, -2.836], [-6.152, 1.776, -2.836], [-1.538, 4.44, -2.836], [-3.076, 1.776, -2.836], [-9.227, 0.0, -2.205], [-6.152, 0.0, -2.205], [-7.69, 2.664, -2.205], [-3.076, 0.0, -2.205], [-4.614, 2.664, -2.205], [0.0, 0.0, -2.205], [-1.538, 2.664, -2.205], [-9.227, 0.0, -0.312], [-6.152, 0.0, -0.312], [-7.69, 2.664, -0.312], [-3.076, 0.0, -0.312], [-4.614, 2.664, -0.312], [0.0, 0.0, -0.312], [-1.538, 2.664, -0.312], [-10.765, -0.888, 0.312], [-7.69, -0.888, 0.312], [-9.227, 1.776, 0.312], [-4.614, -0.888, 0.312], [-6.152, 1.776, 0.312], [-1.538, 4.44, 0.312], [-3.076, 1.776, 0.312], [-10.765, -0.888, 2.199], [-7.69, -0.888, 2.199], [-9.227, 1.776, 2.199], [-4.614, -0.888, 2.199], [-6.152, 1.776, 2.199], [-1.538, 4.44, 2.199], [-3.076, 1.776, 2.199], [-1.538, 0.888, 2.83], [-9.227, -1.776, 2.83], [-10.765, 0.888, 2.83], [-6.152, 3.552, 2.83], [-7.69, 0.888, 2.83], [-3.076, 3.552, 2.83], [-4.614, 0.888, 2.83], [-1.538, 0.89, 4.724], [-9.227, -1.774, 4.723], [-10.765, 0.891, 4.725], [-6.15, 3.554, 4.723], [-7.69, 0.89, 4.724], [-3.075, 3.554, 4.724], [-4.614, 0.89, 4.724], [-10.765, -0.886, 5.35], [-7.688, -0.886, 5.352], [-9.227, 1.779, 5.353], [-4.612, -0.885, 5.352], [-6.152, 1.779, 5.352], [-1.538, 4.443, 5.354], [-3.076, 1.778, 5.352], [-3.076, 1.78, 7.241], [-7.689, -0.884, 7.24], [-10.765, -0.883, 7.237], [-6.152, 1.781, 7.24], [-4.612, -0.884, 7.24], [-1.537, 4.445, 7.244], [-9.227, 1.781, 7.243], [-9.226, 0.005, 7.872], [-1.538, 2.668, 7.874], [-3.075, 0.004, 7.879], [-4.614, 2.668, 7.877], [-6.15, 0.005, 7.874], [-7.689, 2.668, 7.878], [-10.765, 2.67, 7.873], [-1.537, 2.67, 9.766], [-9.227, 0.007, 9.763], [-4.612, 2.668, 9.773], [-6.153, 0.005, 9.764], [-3.076, 0.007, 9.785], [-7.689, 2.672, 9.785], [-10.764, -2.644, 9.783], [-10.764, -0.864, 10.392], [-1.531, 4.432, 10.43], [-9.233, 1.769, 10.429], [-3.081, 1.784, 10.439], [-7.683, -0.876, 10.432], [-4.614, -0.89, 10.425], [-6.154, 1.769, 10.429], [-10.752, 1.809, 12.523], [-2.724, -0.789, 12.55], [-7.968, 1.867, 12.526], [-5.342, -0.79, 12.652], [-5.338, 1.874, 12.64], [-7.99, -0.782, 12.711], [-2.725, 1.872, 12.716], [-10.753, -0.79, 12.773], [-1.331, 3.233, 14.23], [-9.392, 0.573, 14.214], [-1.31, 0.512, 14.213], [-9.404, -2.159, 14.188], [-4.019, 3.236, 14.322], [-6.677, 0.575, 14.294], [-4.026, 0.53, 14.318], [-6.676, -2.139, 14.287], [-2.625, 1.873, 15.887], [-8.069, -0.79, 15.843], [-10.736, -0.782, 15.877], [-5.39, -0.776, 15.922], [-5.35, 1.879, 15.929], [-2.613, -0.773, 15.902], [-8.076, 1.883, 15.865], [-10.739, 1.88, 15.897], [-6.743, 0.556, 17.53], [-9.376, 0.547, 17.513], [-1.298, 3.211, 17.552], [-3.995, 3.224, 17.499], [-6.737, -2.117, 17.518], [-9.388, -2.107, 17.505], [-1.293, 0.559, 17.556], [-3.999, 0.54, 17.511], [-8.071, 1.902, 19.179], [-10.686, 1.884, 19.168], [-2.684, -0.782, 19.154], [-5.362, -0.786, 19.128], [-8.055, -0.796, 19.169], [-10.68, -0.773, 19.166], [-2.698, 1.886, 19.141], [-5.356, 1.888, 19.11]]}}], "notes_on_the_results": {"notes": ["the chemical potentials given are in the middle of the range that the two crystals allow; the search could add or remove atoms at those, as if from a reservoir, and the interface energy includes what that gained; had the two crystals been their only source, with pure elements left over, the same cells would give about 2.2 J/m², or less if those elements reacted in turn"]}, "run_times": ["structure search with the learned potential PET-MAD, 6 runs (78 to 259 atoms): 642 to 1,239 s each on 16 vCPUs (AMD EPYC).", "r²SCAN relaxation in our DFT code, 3 runs (132 to 259 atoms): 121 to 325 s each on 16 vCPUs (AMD EPYC, Intel Xeon).", "r²SCAN single point in our DFT code (259 atoms): 987 s on 60 vCPUs (AMD EPYC).", "r²SCAN single point in our DFT code, 2 runs (132 to 195 atoms): 406 to 463 s each on 16 vCPUs (Intel Xeon)."]}